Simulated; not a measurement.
{"series": "Capture at the levels of v_Si–Li_i in α-quartz SiO₂", "what_changes": "the charge", "about": "These values are gathered from the members' own records, and the series may have further members that aren't given here. A pair of members is compared in the methods that have both. The methods disagree on it if two put it in opposite orders, each by more than any stated margin, and it's otherwise too close to tell if one is within that margin. Signs are counted likewise. A percentage is null where the mean size is within the margin. Agreement between methods doesn't show that they're right.", "quantities": [{"quantity": "the level above the valence band, in eV", "methods_and_checks": ["DFT, in supercells of 120 to 224 sites, with the screened hybrid HSE06, r²SCAN with 1/ε∞ of exact exchange (DD-r²SCAN), the middle-range hybrid HISS and plain r²SCAN. Each has its own band edges and its own curves, along the line between the two charges' minima. A small v is a vacancy. HSE06's levels passed their lab check, missing 55 measured ones, mostly in Si, Ge and GaN, by 0.13 eV on average (10% of the gap), while HISS's and r²SCAN's failed it. HSE06's differences within a host missed by 0.14 eV, nearly their own mean size, its only three in oxides were about 0.4 eV too shallow, and no gate oxide or silicon nitride was checked."], "members": [{"member": "(+1/0)", "note": "Its own record has further notes.", "HSE06": 1.88, "DD-r²SCAN": 3.71, "HISS": 2.57}, {"member": "(0/-1)", "note": "Its own record has further notes.", "HSE06": 2.62, "DD-r²SCAN": 4.48, "HISS": 3.33}, {"member": "(-1/-2)", "note": "Its own record has further notes.", "HSE06": 4.12, "DD-r²SCAN": 5.7, "HISS": 4.92, "r²SCAN": 2.92}, {"member": "(-2/-3)", "note": "Its own record has further notes.", "HSE06": 4.85, "DD-r²SCAN": 6.71, "HISS": 5.52, "r²SCAN": 4.05}], "agreement": {"margin": 0.03, "all methods": {"on_each_member's_sign": {"agree": 4, "disagree": 0}, "on_each_pair's_order": {"agree": 6, "disagree": 0}}, "DD-r²SCAN against HSE06": {"on_each_member's_sign": {"agree": 4, "disagree": 0}, "on_each_pair's_order": {"agree": 6, "disagree": 0}, "mean_difference": 1.78, "mean_absolute_difference_as_percent_of_the_mean_size": 52.9, "mean_absolute_difference_in_changes_between_members_as_percent_of_their_mean_size": 8.4}, "HISS against HSE06": {"on_each_member's_sign": {"agree": 4, "disagree": 0}, "on_each_pair's_order": {"agree": 6, "disagree": 0}, "mean_difference": 0.717, "mean_absolute_difference_as_percent_of_the_mean_size": 21.3, "mean_absolute_difference_in_changes_between_members_as_percent_of_their_mean_size": 3.9}, "r²SCAN against HSE06": {"on_each_member's_sign": {"disagree": 0}, "on_each_pair's_order": {"disagree": 0}, "mean_absolute_difference_as_percent_of_the_mean_size": 22.3, "mean_absolute_difference_in_changes_between_members_as_percent_of_their_mean_size": 54.8}}}, {"quantity": "the mean of the two charges' relaxation energies, in eV", "methods_and_checks": ["DFT, in supercells of 120 to 224 sites, with the screened hybrid HSE06, r²SCAN with 1/ε∞ of exact exchange (DD-r²SCAN), the middle-range hybrid HISS and plain r²SCAN. Each has its own band edges and its own curves, along the line between the two charges' minima. A small v is a vacancy. These missed their lab check: 20 in HSE06, mostly in GaN, were too large by 0.17 eV on average (53% of their mean), as an offset and not a factor, though changes within a host were good to 28%."], "members": [{"member": "(+1/0)", "note": "Its own record has further notes.", "DD-r²SCAN": 1.65, "HISS": 1.6}, {"member": "(0/-1)", "note": "Its own record has further notes.", "HSE06": 1.26, "DD-r²SCAN": 1.54, "HISS": 1.51}, {"member": "(-1/-2)", "note": "Its own record has further notes.", "HSE06": 3.53, "DD-r²SCAN": 4.47, "HISS": 4.27, "r²SCAN": 2.89}, {"member": "(-2/-3)", "note": "Its own record has further notes.", "HSE06": 1.42, "DD-r²SCAN": 1.71, "HISS": 1.66, "r²SCAN": 1.13}]}, {"quantity": "the classical barrier to capturing an electron, in eV, where the level is in the gap and the curves give one under 2.5", "methods_and_checks": ["DFT, in supercells of 120 to 224 sites, with the screened hybrid HSE06, r²SCAN with 1/ε∞ of exact exchange (DD-r²SCAN), the middle-range hybrid HISS and plain r²SCAN. Each has its own band edges and its own curves, along the line between the two charges' minima. A small v is a vacancy. These missed their lab check: half of 16 in HSE06 were 0.12 to 2.3 eV where the measured activation energy is under 0.09, so a high one doesn't show that the real capture is slow."], "members": [{"member": "(+1/0)", "note": "Its own record has further notes. HSE06's is over 2.5. In HSE06 the carrier moves to other atoms on the way to the conduction band, and the curves follow it."}, {"member": "(0/-1)", "note": "Its own record has further notes."}, {"member": "(-1/-2)", "note": "Its own record has further notes.", "HSE06": 0.04, "DD-r²SCAN": 0.0, "HISS": 0.05, "r²SCAN": 0.02}, {"member": "(-2/-3)", "note": "Its own record has further notes."}]}, {"quantity": "the classical barrier to capturing a hole, in eV, where the level is in the gap and the curves give one under 2.5", "methods_and_checks": ["DFT, in supercells of 120 to 224 sites, with the screened hybrid HSE06, r²SCAN with 1/ε∞ of exact exchange (DD-r²SCAN), the middle-range hybrid HISS and plain r²SCAN. Each has its own band edges and its own curves, along the line between the two charges' minima. A small v is a vacancy. These missed their lab check: half of 16 in HSE06 were 0.12 to 2.3 eV where the measured activation energy is under 0.09, so a high one doesn't show that the real capture is slow."], "members": [{"member": "(+1/0)", "note": "Its own record has further notes.", "HSE06": 0.06}, {"member": "(0/-1)", "note": "Its own record has further notes. HSE06's, DD-r²SCAN's and HISS's rest on an extended curve. In HSE06 the carrier moves to other atoms on the way to the valence band, and the curves follow it."}, {"member": "(-1/-2)", "note": "Its own record has further notes. HSE06's is not found, as the level stops moving."}, {"member": "(-2/-3)", "note": "Its own record has further notes. HSE06's is not found, as the level stops moving. In HSE06 the carrier moves to other atoms on the way to the valence band, and the curves follow it."}]}]}